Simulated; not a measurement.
{"formula": "Ag4HgGe2S7", "space_group": "Cc", "property": "core-level shift in X-ray photoemission", "of": {"line": "Ag 3d", "reference": "silver, in space group 225"}, "method": {"name": "r²SCAN without spin–orbit coupling, with a core electron taken out of one atom in a supercell of 84 atoms, and the valence electrons relaxed (ΔSCF). Our own script subtracts the reference crystal's result", "program": "VASP 6.6.1, with our DFT code and pydefect 0.10.1 for a charged supercell's images", "known_error": "In our tests on 31 lines of mostly covalent crystals with a gap and no oxygen or halogen, it missed the measured shifts by 0.3 eV on average, usually too high, and by about 0.9 in diamond, AlN and ZnS, while in ionic oxides most shifts were about 1 eV too high."}, "notes": ["The hole leaves the supercell charged. The screening part includes a correction of +0.23 eV for its periodic images, with the electrons' permittivity of 6.9 to 7.7 that our DFT code gives in r²SCAN.", "Counted from the valence band's top, as the known error's measurements of such crystals are too, a shift tells as much of that top as of the atom's charge. Counted from the Fermi level, as most spectra are, the line would lie higher by up to that top's real distance from the conduction band. The top is r²SCAN's, whose error differs between kinds of state, so a small shift between two crystals with unlike tops may be the functional's.", "The sites of Ag are numbered as the structure lists them, and a value without a site is the mean over its atoms.", "A positive shift is a higher binding energy than the reference's. The initial-state part is from the level's depth in the ground state, and the screening part is positive where the hole is screened less well than in the reference. Satellites, vibrations and surfaces are left out.", "The level's depth is from the crystal's own cell, and the screening part from two runs of the supercell with the same settings, with the hole and without. There the hole's atom is a species of its own, and the others may have softer PAW files.", "The reference was calculated at its measured structure.", "The remaining notes are on the crystal's structure and ground state.", "r²SCAN puts Cu's and Ag's filled d levels too high, so such a compound's gap is typically 0.6 to 1.1 eV too narrow, and can close."], "structure": {"cell": {"a": 17.621, "b": 6.818, "c": 10.585, "beta": 92.79}, "sites": [["Ag", "4a", 0, 0.1067, 0], ["Ag", "4a", 0.0644, 0.2815, 0.3645], ["Ag", "4a", 0.2144, 0.3136, 0.0716], ["Ag", "4a", 0.2775, 0.1711, 0.4555], ["Hg", "4a", 0.4293, 0.1648, 0.186], ["Ge", "4a", 0.1385, 0.179, 0.7119], ["Ge", "4a", 0.3487, 0.3291, 0.7844], ["S", "4a", 0.0495, 0.3299, 0.8215], ["S", "4a", 0.1074, 0.1254, 0.1683], ["S", "4a", 0.1638, 0.3384, 0.5404], ["S", "4a", 0.2439, 0.1703, 0.8556], ["S", "4a", 0.3147, 0.3594, 0.2522], ["S", "4a", 0.3902, 0.1855, 0.6122], ["S", "4a", 0.4342, 0.2882, 0.9418]], "relaxed_in": "r²SCAN", "starting_structure": "a calculated one from the Materials Project"}, "values": {"binding_energy_from_the_valence_band_top_eV": 367.27, "binding_energy_shift_eV": -1.03, "initial_state_part_eV": -1.93, "screening_part_eV": 0.9, "binding_energy_from_the_valence_band_top_by_site_eV": {"Ag1": 367.26, "Ag2": 367.17, "Ag3": 367.3, "Ag4": 367.35}, "binding_energy_shift_by_site_eV": {"Ag1": -1.04, "Ag2": -1.13, "Ag3": -1.0, "Ag4": -0.95}, "initial_state_part_by_site_eV": {"Ag1": -1.95, "Ag2": -2.01, "Ag3": -1.9, "Ag4": -1.85}, "screening_part_by_site_eV": {"Ag1": 0.91, "Ag2": 0.88, "Ag3": 0.9, "Ag4": 0.9}, "counted_from": "the valence band's top", "reference_counted_from": "the Fermi level"}, "ground_state": {"method": "r²SCAN", "program": "our DFT code", "energy_above_hull_meV_per_atom": 3, "magnetic_order": "none"}, "run_times": {"this_property": ["Our DFT code, r²SCAN DFPT permittivity and Born charges with their ground state (28 atoms, 60 k-points, further k-points of its own for the field's response): 5.5 min on 16 vCPUs (AMD EPYC).", "pydefect, image-charge correction: 2 s on 4 vCPUs (AMD EPYC).", "Its runs, timed or not, include those on its reference."]}}